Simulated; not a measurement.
{"material": "amorphous In₃₈Zn₃₀Sn₂₃Hf₉ oxide", "family": "amorphous oxide semiconductors", "design": {"base": "In", "second": "Zn", "second_percent": 30, "third": "Sn", "third_percent": 23, "fourth": "Hf", "fourth_percent": 9}, "nominal_atomic_percent": {"Hf": 3.59, "In": 15.14, "O": 60.16, "Sn": 9.16, "Zn": 11.95}, "method": "One cell of this glass, which learned potentials quenched from the melt and DFT then relaxed. One cell's values scatter about the glass's. Springs kept the hot anions from pairing. So fast a quench leaves more disorder than a real glass has, and the composition may really crystallise or unmix. VASP then calculated the cells in r²SCAN+rVV10 at one k-point, without spin. A cell counts as relaxed if no force is over 0.15 eV/Å. A learned potential proposes how the ions follow a strain or a field, and directions in which it slides are pinned. That can leave one cell's modulus a fifth too high. The moduli are Voigt's averages, an upper bound. Neighbours are counted within 1.32 times the cation's usual distance to its three nearest anions, and their means are over the cations. The mean bond length averages each kind of bond's median. The formation energy is from the elements' crystals and molecules, whose runs had their own cutoff and k-meshes, with no correction. The electrons' responses are plain r²SCAN's. ε∞ is from our DFT code, by perturbation theory on a 3×3×3 mesh, with the cells as VASP had relaxed them. The ions' part of κ is VASP's, with Born charges from a finite field at one k-point. The spectrum is VASP's, of independent electrons on a 3×3×3 mesh, with the empty bands raised by HSE06's shift. Tauc's line is fitted where α is 30,000 to 200,000 per cm, and no gap is given where it ends well below the cells' lowest transitions. The index is at 633 nm, from our DFT code's ε∞, with that spectrum's dispersion.", "check_against_measurements": {"summary": "Against measurements on dense films and bulk glasses of oxides and oxynitrides, this method's mean error, and its root-mean-square error in a change, were: density 1% low and 5% (45 cases); Young's modulus 18% low and 21% (29 cases); index 1% high and 3% (34 cases); dielectric constant κ 3% low and 37% (76 cases); Tauc gap 13% low and 23% (31 cases, and 1 with no value). Over amorphous materials of all sorts, they were 1% high and 2% for 50 bond lengths, and 1% high and 13% for 53 coordination numbers. No formation energy or thermal conductivity was compared. Those cases had ε∞ from VASP's finite field at one k-point, so the index and κ with our DFT code's ε∞ haven't been compared with measurements.", "properties": {"density": {"bar": "met", "least_change_taken_as_resolved": "12%"}, "Young's modulus": {"bar": "missed, with an error in a change of 21% (23% among films), against a bar of 11% and 64% for predicting no change", "least_change_taken_as_resolved": "26%"}, "refractive index": {"bar": "missed, with an error in a change of 4.1% among films, against a bar of 3.5% and 19% for predicting no change", "least_change_taken_as_resolved": "7%"}, "dielectric constant κ": {"bar": "missed, with an error in a change of 37% (45% among films), against a bar of 15% and 90% for predicting no change", "least_change_taken_as_resolved": "57%"}, "mean bond length": {"bar": "missed, with an error in a change of 2.7% among films, against a bar of 2% and 22% for predicting no change", "least_change_taken_as_resolved": "4%"}, "mean coordination number": {"bar": "missed, with an error in a change of 13% (15% among films), against a bar of 10% and 69% for predicting no change", "least_change_taken_as_resolved": "17%"}}}, "atoms_in_the_cell": {"Hf": 3, "In": 16, "O": 62, "Sn": 10, "Zn": 12}, "density_g_per_cm3": 6.772, "youngs_modulus_gpa": 107.141, "mean_coordination": 5.415, "mean_bond_length_angstrom": 2.098, "formation_energy_ev_per_atom": -1.894, "static_dielectric_constant": 18.194, "refractive_index": 2.148, "bulk_modulus_gpa": 101.407, "shear_modulus_gpa": 40.464, "electronic_dielectric_constant": 4.375, "hse06_gap_between_levels_at_gamma_ev": 2.351, "failures": [], "structure_from_the_learned_potential": {"cubic_cell_side_angstrom": 10.931, "positions_angstrom": {"Hf": [[0.351, 3.65, 4.702], [6.897, 2.435, 5.542], [2.109, 1.074, 3.893]], "In": [[5.173, 2.436, 2.631], [8.45, 5.544, 5.433], [3.749, 10.525, 1.307], [9.283, 2.772, 7.881], [7.482, 8.249, 4.245], [5.962, 2.756, 8.701], [0.098, 8.223, 5.264], [0.34, 5.366, 7.56], [4.177, 10.863, 8.507], [1.141, 0.942, 7.259], [2.556, 2.34, 10.035], [8.482, 3.603, 2.209], [10.168, 1.275, 0.542], [10.081, 8.175, 8.898], [2.557, 8.369, 7.441], [2.327, 6.285, 4.31]], "O": [[7.185, 8.523, 10.925], [10.731, 9.267, 10.494], [10.059, 0.831, 7.676], [9.243, 6.56, 10.083], [2.34, 8.062, 5.405], [9.171, 5.48, 1.577], [9.174, 6.186, 7.386], [1.96, 4.161, 10.93], [7.209, 9.53, 5.913], [0.725, 7.732, 3.309], [10.04, 10.074, 5.227], [5.617, 9.381, 8.962], [4.339, 3.767, 9.747], [5.612, 0.513, 1.78], [4.295, 9.53, 6.75], [2.375, 2.804, 4.977], [0.739, 6.543, 1.078], [0.173, 3.121, 6.637], [2.494, 4.769, 7.683], [10.794, 10.619, 2.075], [10.385, 4.128, 9.057], [6.674, 6.79, 2.479], [3.034, 2.021, 2.22], [9.289, 7.194, 4.508], [8.762, 1.558, 2.215], [9.22, 8.247, 1.773], [0.737, 1.259, 10.053], [4.068, 6.174, 0.12], [0.646, 5.597, 5.513], [5.346, 3.17, 6.768], [2.091, 9.087, 0.897], [6.397, 6.957, 8.258], [5.437, 1.443, 4.473], [6.681, 3.842, 3.907], [8.121, 3.799, 6.408], [9.539, 4.325, 3.971], [3.095, 10.388, 3.262], [8.42, 1.199, 5.03], [10.265, 3.348, 0.878], [1.968, 0.107, 5.587], [3.924, 5.065, 5.129], [4.595, 8.68, 0.654], [3.269, 0.43, 10.433], [2.986, 1.936, 7.877], [8.581, 9.429, 8.225], [1.048, 6.201, 9.408], [0.192, 1.74, 3.861], [5.802, 0.971, 9.601], [3.842, 6.836, 2.982], [3.681, 7.251, 8.772], [1.323, 4.733, 3.176], [2.074, 10.191, 8.337], [0.45, 7.868, 7.323], [7.921, 10.068, 3.145], [6.644, 3.151, 1.106], [8.345, 0.31, 10.812], [7.396, 1.393, 7.348], [5.452, 9.034, 3.946], [6.656, 5.913, 10.619], [4.487, 4.38, 2.27], [6.565, 6.473, 5.136], [7.692, 3.76, 9.11]], "Sn": [[10.858, 5.04, 10.835], [9.569, 0.344, 3.602], [5.404, 5.519, 3.762], [8.625, 10.73, 6.662], [5.385, 7.654, 10.001], [3.445, 3.547, 6.461], [0.234, 8.621, 1.476], [7.845, 5.713, 8.818], [2.965, 5.478, 9.522], [8.007, 6.914, 0.895]], "Zn": [[6.772, 1.338, 0.406], [10.531, 6.078, 2.933], [5.379, 4.576, 0.442], [2.846, 7.282, 1.201], [3.696, 9.461, 4.873], [1.439, 10.295, 10.174], [5.207, 8.126, 2.325], [7.308, 10.208, 9.484], [8.149, 9.846, 1.221], [6.043, 8.59, 7.126], [2.532, 3.922, 1.945], [6.154, 10.797, 3.657]]}}, "structure_relaxed_by_dft": {"cubic_cell_side_angstrom": 10.937, "positions_angstrom": {"Hf": [[0.355, 3.652, 4.698], [6.892, 2.448, 5.538], [2.097, 1.059, 3.885]], "In": [[5.153, 2.433, 2.622], [8.453, 5.551, 5.448], [3.749, 10.526, 1.302], [9.305, 2.786, 7.881], [7.497, 8.258, 4.25], [5.983, 2.752, 8.706], [0.107, 8.25, 5.263], [0.347, 5.39, 7.565], [4.184, 10.873, 8.514], [1.139, 0.93, 7.266], [2.555, 2.338, 10.039], [8.482, 3.608, 2.223], [10.172, 1.274, 0.534], [10.081, 8.183, 8.905], [2.561, 8.38, 7.442], [2.331, 6.293, 4.313]], "O": [[7.195, 8.521, 10.928], [10.726, 9.276, 10.509], [10.06, 0.837, 7.673], [9.25, 6.56, 10.098], [2.355, 8.064, 5.407], [9.178, 5.481, 1.587], [9.185, 6.199, 7.401], [1.966, 4.167, 10.927], [7.22, 9.525, 5.922], [0.728, 7.746, 3.313], [10.03, 10.082, 5.23], [5.612, 9.383, 8.968], [4.353, 3.769, 9.75], [5.607, 0.515, 1.782], [4.298, 9.547, 6.751], [2.384, 2.784, 4.97], [0.749, 6.555, 1.076], [0.168, 3.129, 6.634], [2.497, 4.754, 7.692], [10.817, 10.627, 2.097], [10.409, 4.141, 9.062], [6.679, 6.785, 2.48], [3.013, 2.014, 2.202], [9.303, 7.201, 4.523], [8.769, 1.563, 2.209], [9.224, 8.248, 1.777], [0.741, 1.258, 10.059], [4.073, 6.184, 0.113], [0.655, 5.594, 5.52], [5.35, 3.165, 6.774], [2.093, 9.093, 0.892], [6.399, 6.95, 8.265], [5.428, 1.458, 4.472], [6.694, 3.855, 3.919], [8.105, 3.814, 6.434], [9.539, 4.328, 3.985], [3.114, 10.392, 3.265], [8.418, 1.21, 5.035], [10.276, 3.35, 0.876], [1.917, 0.077, 5.574], [3.929, 5.061, 5.134], [4.605, 8.691, 0.648], [3.287, 0.441, 10.435], [2.987, 1.935, 7.871], [8.588, 9.445, 8.236], [1.062, 6.217, 9.415], [0.181, 1.749, 3.856], [5.823, 0.962, 9.605], [3.852, 6.836, 2.987], [3.687, 7.25, 8.767], [1.321, 4.741, 3.182], [2.075, 10.196, 8.348], [0.448, 7.887, 7.325], [7.928, 10.077, 3.145], [6.643, 3.146, 1.116], [8.354, 0.309, 10.818], [7.389, 1.395, 7.347], [5.473, 9.036, 3.946], [6.664, 5.908, 10.629], [4.483, 4.378, 2.275], [6.567, 6.484, 5.144], [7.717, 3.753, 9.129]], "Sn": [[10.872, 5.045, 10.845], [9.568, 0.354, 3.606], [5.408, 5.525, 3.767], [8.623, 10.742, 6.668], [5.39, 7.659, 10.007], [3.449, 3.543, 6.458], [0.234, 8.63, 1.48], [7.853, 5.71, 8.829], [2.973, 5.478, 9.521], [8.012, 6.912, 0.898]], "Zn": [[6.78, 1.332, 0.413], [10.513, 6.096, 2.954], [5.379, 4.577, 0.447], [2.832, 7.268, 1.206], [3.719, 9.452, 4.868], [1.442, 10.293, 10.185], [5.211, 8.132, 2.32], [7.304, 10.231, 9.479], [8.146, 9.842, 1.217], [6.044, 8.589, 7.127], [2.52, 3.929, 1.94], [6.157, 10.81, 3.653]]}}, "run_times": ["r²SCAN response to a field in our DFT code, 4 runs (98 to 103 atoms): 32 to 36 s each on one H100."]}